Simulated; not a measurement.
{"material": "CaZrO₃/La₀.₅Bi₀.₅ScO₃ on La₀.₅Bi₀.₅ScO₃(001)", "family": "junctions of perovskite oxides", "design": {"substrate": "La0.5Bi0.5ScO3", "face": "001", "first": "CaZrO3", "second": "La0.5Bi0.5ScO3"}, "junction": "CaZrO₃/La₀.₅Bi₀.₅ScO₃ on La₀.₅Bi₀.₅ScO₃(001)", "structure": "perovskite", "substrate": "La₀.₅Bi₀.₅ScO₃", "face": "(001)", "method": {"program": "dft", "version": "0.2.0 for most permittivities and relaxations of superlattices", "settings": "PAW at 520 eV. Each layer is relaxed in r²SCAN as a strained bulk crystal. Its band edges are those of a dielectric-dependent hybrid, which is PBE0 with its share of exact exchange set once to the inverse of the layer's electronic permittivity in r²SCAN. r²SCAN adds the shifts from a finer k-mesh and from spin–orbit coupling. The potentials at the atoms of an r²SCAN superlattice line up the two layers, whose middles are held while the interfaces relax, and the barriers are the mean of its two interfaces'."}, "check_against_measurements": {"summary": "The barrier for holes was compared with five measured junctions (Schafranek et al., 2011; Treske et al., 2015; Baniecki et al., 2017; Kim et al., 2019; Hoffmann et al., 2026), which are too few for a verdict. Two of the five are photoemission values that their authors think 0.3 and 0.4 eV too small, and two more junctions were left out since laboratories disagree. Its mean error was 0.58 eV in a value, more than the measured values' mean size of 0.34 eV, and 0.43 eV in a change between two junctions, which beats predicting no change (0.73 eV) only through one of the five. Two barriers calculated as 1.1 eV were measured as 0.16 and 0.30 eV, and one calculated as −0.54 eV as 0.15 eV. HSE06, which hadn't been chosen beforehand, did better on the same five, with 0.37 eV in a value and 0.16 eV in a change. The barrier for electrons did worse than predicting no change, with a mean error of 1.2 eV on six junctions, whose values were derived from valence offsets and gaps, or from tunnelling fits that their authors call underestimates (Kim et al., 2017 and 2019; Cho et al., 2021). Alloys and the gaps are unchecked.", "properties": {"barrier for holes": {"bar": "missed, with too few cases, an error in a change of 0.43 eV, against a bar of 0.35 and 0.73 for predicting no change, and an error in a value of 0.58 eV, against a bar of 0.17", "least_change_taken_as_resolved": "0.75 eV"}}, "failed": {"barrier for electrons": "an error in a change of 0.83 eV, against a bar of 0.13 and 0.27 for predicting no change"}}, "warnings": "An alloy is one small ordered cell, the interfaces are undoped, and the atoms don't vibrate. Whether a layer could be grown, or would relax its strain, separate or take another structure, is untested. Each bulk layer keeps a centre of inversion, so a ferroelectric is calculated unpolarised. The superlattice's free planes can polarise. In five junctions with a titanate, barring their moves in the plane changed the r²SCAN line-up by up to 0.05 eV. Relaxed in the DFT code's r²SCAN, eleven alloys' lattice constants lay from 0.1% below to 0.8% above the interpolated ones, so an alloy's strains can be out by that much. Two B cations in equal amounts are in rock-salt order, whose gap may be far from a random alloy's. The layers share an AO plane at one interface and a BO₂ plane at the other, and the barriers are the mean of the two. Those planes leave no charge even where the cations' valences differ, so any electron gas is left out.", "definitions": "The barrier for electrons is the second layer's conduction edge less the first's, and that for holes is the first's valence edge less the second's. Of the four methods, the last is the result, and the only one that the check against measurements speaks of. The substrate only sets the lattice in the plane. Strain is positive under tension, against a lattice that in an alloy is interpolated linearly between calculated ones.", "barriers_from_the_first_layer_into_the_second_eV": {"r²SCAN": {"electrons": -0.121, "holes": -0.814}, "HSE06": {"electrons": -0.184, "holes": -1.08}, "dielectric-dependent hybrid": {"electrons": -0.331, "holes": -1.287}, "that hybrid with spin–orbit coupling": {"electrons": -0.991, "holes": -1.278}}, "calculated_alignment": "straddling (type I)", "layers": [{"material": "CaZrO₃", "is_an_ordered_model_of_an_alloy": false, "strains_along_the_cell_vectors_in_the_plane_percent": [0.78, 0.78], "principal_strains_in_the_plane_percent": [0.78, 0.78], "strain_along_the_growth_percent": -0.49, "mean_bonds_A": {"Zr–O": 2.105}, "mean_B_O_B_angles_degrees": {"in the plane": 146.9, "across the plane": 143.7}, "electronic_permittivity_r2scan": 4.26, "share_of_exact_exchange": 0.235, "orbitals_of_the_edges_r2scan": {"valence": {"O 2p": 0.99, "Zr 4p": 0.009}, "conduction": {"O 2p": 0.03, "Zr 4d": 0.97}}, "gap_eV": {"r²SCAN": 4.453, "HSE06": 5.513, "dielectric-dependent hybrid": 6.121, "that hybrid with spin–orbit coupling": 6.11}, "structure_before_relaxing_A": {"symbols": ["O", "O", "O", "O", "O", "O", "O", "O", "O", "O", "O", "O", "Zr", "Zr", "Zr", "Zr", "Ca", "Ca", "Ca", "Ca"], "cell": [[5.715, 0.0, 0.0], [0.0, 5.715, 0.0], [0.0, 0.0, 7.982895]], "positions": [[1.285875, 1.571625, -0.199573], [4.143375, 1.285875, 0.199573], [1.571625, 4.429125, -0.199573], [4.429125, 4.143375, 0.199573], [0.28575, 0.0, 1.995724], [2.57175, 2.8575, 1.995724], [1.285875, 1.571625, 4.19102], [4.143375, 1.285875, 3.791875], [1.571625, 4.429125, 4.19102], [4.429125, 4.143375, 3.791875], [-0.28575, 0.0, 5.987171], [3.14325, 2.8575, 5.987171], [0.0, 0.0, 0.0], [2.8575, 2.8575, 0.0], [0.0, 0.0, 3.991447], [2.8575, 2.8575, 3.991447], [2.8575, 0.0, 1.995724], [0.0, 2.8575, 1.995724], [2.8575, 0.0, 5.987171], [0.0, 2.8575, 5.987171]]}, "structure_after_relaxing_A": {"symbols": ["O", "O", "O", "O", "O", "O", "O", "O", "O", "O", "O", "O", "Zr", "Zr", "Zr", "Zr", "Ca", "Ca", "Ca", "Ca"], "cell": [[5.715, 0.0, 0.0], [0.0, 5.715, 0.0], [0.0, 0.0, 7.981044]], "positions": [[1.146812, 1.710034, 7.532622], [4.004312, 1.147466, 0.448422], [1.710688, 4.567534, 7.532622], [4.568188, 4.004966, 0.448422], [0.611682, 0.23274, 1.995261], [2.245818, 3.09024, 1.995261], [1.146812, 1.710034, 4.438944], [4.004312, 1.147466, 3.5421], [1.710688, 4.567534, 4.438944], [4.568188, 4.004966, 3.5421], [5.103318, -0.23274, 5.985783], [3.469182, 2.62476, 5.985783], [0.0, -0.0, -0.0], [2.8575, 2.8575, -0.0], [-0.0, 0.0, 3.990522], [2.8575, 2.8575, 3.990522], [2.918413, -0.260375, 1.995261], [-0.060913, 2.597125, 1.995261], [2.796587, 0.260375, 5.985783], [0.060913, 3.117875, 5.985783]]}}, {"material": "La₀.₅Bi₀.₅ScO₃", "is_an_ordered_model_of_an_alloy": true, "strains_along_the_cell_vectors_in_the_plane_percent": [0.0, 0.0], "principal_strains_in_the_plane_percent": [0.0, 0.0], "strain_along_the_growth_percent": 0.16, "mean_bonds_A": {"Sc–O": 2.114}, "mean_B_O_B_angles_degrees": {"in the plane": 146.1, "across the plane": 146.1}, "electronic_permittivity_r2scan": 5.33, "share_of_exact_exchange": 0.188, "orbitals_of_the_edges_r2scan": {"valence": {"O 2p": 0.802, "La 5d": 0.007, "La 4f": 0.01, "Bi 6s": 0.16, "Bi 6p": 0.013}, "conduction": {"O 2s": 0.057, "O 2p": 0.153, "Sc 3d": 0.211, "La 5d": 0.021, "La 4f": 0.03, "Bi 6p": 0.515}}, "gap_eV": {"r²SCAN": 3.518, "HSE06": 4.249, "dielectric-dependent hybrid": 4.503, "that hybrid with spin–orbit coupling": 3.841}, "structure_before_relaxing_A": {"symbols": ["O", "O", "O", "O", "O", "O", "O", "O", "O", "O", "O", "O", "Sc", "Sc", "Sc", "Sc", "La", "Bi", "La", "Bi"], "cell": [[5.715, 0.0, 0.0], [0.0, 5.715, 0.0], [0.0, 0.0, 8.082]], "positions": [[1.285875, 1.571625, -0.202056], [4.143375, 1.285875, 0.202056], [1.571625, 4.429125, -0.202056], [4.429125, 4.143375, 0.202056], [0.285742, 0.0, 2.0205], [2.571758, 2.8575, 2.0205], [1.285875, 1.571625, 4.243056], [4.143375, 1.285875, 3.838944], [1.571625, 4.429125, 4.243056], [4.429125, 4.143375, 3.838944], [-0.285742, 0.0, 6.0615], [3.143242, 2.8575, 6.0615], [0.0, 0.0, 0.0], [2.8575, 2.8575, 0.0], [0.0, 0.0, 4.041], [2.8575, 2.8575, 4.041], [2.8575, 0.0, 2.0205], [0.0, 2.8575, 2.0205], [2.8575, 0.0, 6.0615], [0.0, 2.8575, 6.0615]]}, "structure_after_relaxing_A": {"symbols": ["O", "O", "O", "O", "O", "O", "O", "O", "O", "O", "O", "O", "Sc", "Sc", "Sc", "Sc", "La", "Bi", "La", "Bi"], "cell": [[5.715, 0.0, 0.0], [0.0, 5.715, 0.0], [0.0, 0.0, 8.095219]], "positions": [[1.134946, 1.727831, 7.595551], [3.952034, 1.107837, 0.348585], [1.762966, 4.607163, 7.746634], [4.580054, 3.987169, 0.499668], [0.543138, 0.193745, 2.023805], [2.218778, 3.004844, 2.023805], [1.134946, 1.727831, 4.547277], [3.952034, 1.107837, 3.699024], [1.762966, 4.607163, 4.396194], [4.580054, 3.987169, 3.547942], [5.171862, -0.193745, 6.071414], [3.496222, 2.710156, 6.071414], [0.0, 0.0, -0.0], [2.8575, 2.8575, -0.0], [0.0, 0.0, 4.047609], [2.8575, 2.8575, 4.047609], [2.888488, -0.229472, 2.023805], [-0.061636, 2.673744, 2.023805], [2.826512, 0.229472, 6.071414], [0.061636, 3.041256, 6.071414]]}}], "superlattice": {"thicknesses_A": {"CaZrO₃": 21.9, "La₀.₅Bi₀.₅ScO₃": 26.3}, "atoms_held": [1, 3, 6, 8, 11, 14, 17, 20, 23, 26, 29, 31, 34, 36, 39, 42, 45, 48, 51, 53, 56, 59, 63, 66, 70, 73, 76, 79, 82, 85, 89, 92, 95, 98, 102, 105, 108, 111, 115, 118], "structure_before_relaxing_A": {"symbols": ["O", "O", "O", "O", "O", "O", "O", "O", "O", "O", "O", "O", "O", "O", "O", "O", "O", "O", "O", "O", "O", "O", "O", "O", "O", "O", "O", "O", "O", "O", "O", "O", "O", "Zr", "Zr", "Zr", "Zr", "Zr", "Zr", "Zr", "Zr", "Zr", "Zr", "Zr", "Ca", "Ca", "Ca", "Ca", "Ca", "Ca", "Ca", "Ca", "Ca", "Ca", "Ca", "O", "O", "O", "O", "O", "O", "O", "O", "O", "O", "O", "O", "O", "O", "O", "O", "O", "O", "O", "O", "O", "O", "O", "O", "O", "O", "O", "O", "O", "O", "O", "O", "O", "O", "O", "O", "O", "O", "O", "Sc", "Sc", "Sc", "Sc", "Sc", "Sc", "Sc", "Sc", "Sc", "Sc", "Sc", "Sc", "Sc", "La", "La", "La", "Bi", "Bi", "Bi", "La", "La", "La", "La", "Bi", "Bi", "Bi"], "cell": [[5.715, 0.0, 0.0], [0.0, 5.715, 0.0], [0.0, 0.0, 48.257333]], "positions": [[1.146812, 1.710034, 47.808911], [1.146812, 1.710034, 7.532622], [1.146812, 1.710034, 15.513666], [4.004312, 1.147466, 8.429466], [4.004312, 1.147466, 16.41051], [1.710688, 4.567534, 47.808911], [1.710688, 4.567534, 7.532622], [1.710688, 4.567534, 15.513666], [4.568188, 4.004966, 8.429466], [4.568188, 4.004966, 16.41051], [0.611682, 0.23274, 1.995261], [0.611682, 0.23274, 9.976305], [0.611682, 0.23274, 17.957349], [2.245818, 3.09024, 1.995261], [2.245818, 3.09024, 9.976305], [2.245818, 3.09024, 17.957349], [1.146812, 1.710034, 4.438944], [1.146812, 1.710034, 12.419988], [1.146812, 1.710034, 20.401032], [4.004312, 1.147466, 3.5421], [4.004312, 1.147466, 11.523144], [4.004312, 1.147466, 19.504188], [1.710688, 4.567534, 4.438944], [1.710688, 4.567534, 12.419988], [1.710688, 4.567534, 20.401032], [4.568188, 4.004966, 3.5421], [4.568188, 4.004966, 11.523144], [4.568188, 4.004966, 19.504188], [5.103318, 5.48226, 5.985783], [5.103318, 5.48226, 13.966827], [3.469182, 2.62476, 5.985783], [3.469182, 2.62476, 13.966827], [3.469182, 2.62476, 21.947871], [-0.0, -0.0, -0.0], [-0.0, -0.0, 7.981044], [-0.0, -0.0, 15.962088], [2.8575, 2.8575, 7.981044], [2.8575, 2.8575, 15.962088], [-0.0, -0.0, 3.990522], [-0.0, -0.0, 11.971566], [-0.0, -0.0, 19.95261], [2.8575, 2.8575, 3.990522], [2.8575, 2.8575, 11.971566], [2.8575, 2.8575, 19.95261], [2.918413, 5.454625, 1.995261], [2.918413, 5.454625, 9.976305], [2.918413, 5.454625, 17.957349], [5.654087, 2.597125, 1.995261], [5.654087, 2.597125, 9.976305], [5.654087, 2.597125, 17.957349], [2.796587, 0.260375, 5.985783], [2.796587, 0.260375, 13.966827], [0.060913, 3.117875, 5.985783], [0.060913, 3.117875, 13.966827], [0.060913, 3.117875, 21.947871], [1.134946, 1.727831, 23.472008], [1.134946, 1.727831, 31.567227], [1.134946, 1.727831, 39.662446], [3.952034, 1.107837, 24.320261], [3.952034, 1.107837, 32.41548], [3.952034, 1.107837, 40.510699], [3.952034, 1.107837, 0.348585], [1.762966, 4.607163, 23.623091], [1.762966, 4.607163, 31.71831], [1.762966, 4.607163, 39.813529], [4.580054, 3.987169, 24.471344], [4.580054, 3.987169, 32.566563], [4.580054, 3.987169, 40.661782], [4.580054, 3.987169, 0.499668], [0.543138, 0.193745, 25.995481], [0.543138, 0.193745, 34.0907], [0.543138, 0.193745, 42.185919], [2.218778, 3.004844, 25.995481], [2.218778, 3.004844, 34.0907], [2.218778, 3.004844, 42.185919], [1.134946, 1.727831, 28.518953], [1.134946, 1.727831, 36.614172], [1.134946, 1.727831, 44.709391], [3.952034, 1.107837, 27.6707], [3.952034, 1.107837, 35.765919], [3.952034, 1.107837, 43.861138], [1.762966, 4.607163, 28.36787], [1.762966, 4.607163, 36.463089], [1.762966, 4.607163, 44.558308], [4.580054, 3.987169, 27.519618], [4.580054, 3.987169, 35.614837], [4.580054, 3.987169, 43.710056], [5.171862, 5.521255, 21.947871], [5.171862, 5.521255, 30.04309], [5.171862, 5.521255, 38.138309], [5.171862, 5.521255, 46.233528], [3.496222, 2.710156, 30.04309], [3.496222, 2.710156, 38.138309], [3.496222, 2.710156, 46.233528], [-0.0, -0.0, 23.971676], [-0.0, -0.0, 32.066895], [-0.0, -0.0, 40.162114], [2.8575, 2.8575, 23.971676], [2.8575, 2.8575, 32.066895], [2.8575, 2.8575, 40.162114], [2.8575, 2.8575, 0.0], [-0.0, -0.0, 28.019285], [-0.0, -0.0, 36.114504], [-0.0, -0.0, 44.209723], [2.8575, 2.8575, 28.019285], [2.8575, 2.8575, 36.114504], [2.8575, 2.8575, 44.209723], [2.888488, 5.485528, 25.995481], [2.888488, 5.485528, 34.0907], [2.888488, 5.485528, 42.185919], [5.653364, 2.673744, 25.995481], [5.653364, 2.673744, 34.0907], [5.653364, 2.673744, 42.185919], [2.826512, 0.229472, 21.947871], [2.826512, 0.229472, 30.04309], [2.826512, 0.229472, 38.138309], [2.826512, 0.229472, 46.233528], [0.061636, 3.041256, 30.04309], [0.061636, 3.041256, 38.138309], [0.061636, 3.041256, 46.233528]]}, "structure_after_relaxing_A": {"symbols": ["O", "O", "O", "O", "O", "O", "O", "O", "O", "O", "O", "O", "O", "O", "O", "O", "O", "O", "O", "O", "O", "O", "O", "O", "O", "O", "O", "O", "O", "O", "O", "O", "O", "Zr", "Zr", "Zr", "Zr", "Zr", "Zr", "Zr", "Zr", "Zr", "Zr", "Zr", "Ca", "Ca", "Ca", "Ca", "Ca", "Ca", "Ca", "Ca", "Ca", "Ca", "Ca", "O", "O", "O", "O", "O", "O", "O", "O", "O", "O", "O", "O", "O", "O", "O", "O", "O", "O", "O", "O", "O", "O", "O", "O", "O", "O", "O", "O", "O", "O", "O", "O", "O", "O", "O", "O", "O", "O", "O", "Sc", "Sc", "Sc", "Sc", "Sc", "Sc", "Sc", "Sc", "Sc", "Sc", "Sc", "Sc", "Sc", "La", "La", "La", "Bi", "Bi", "Bi", "La", "La", "La", "La", "Bi", "Bi", "Bi"], "cell": [[5.715, 0.0, 0.0], [0.0, 5.715, 0.0], [0.0, 0.0, 48.257333]], "positions": [[1.128905, 1.704108, 47.751876], [1.146812, 1.710034, 7.532622], [1.146273, 1.713564, 15.507998], [4.004312, 1.147466, 8.429466], [4.007538, 1.152584, 16.419106], [1.721717, 4.572465, 47.850162], [1.710688, 4.567534, 7.532622], [1.713901, 4.573458, 15.520321], [4.568188, 4.004966, 8.429466], [4.569602, 4.007453, 16.4004], [0.612387, 0.261776, 1.996012], [0.611682, 0.23274, 9.976305], [0.612194, 0.251142, 17.953246], [2.247472, 3.085947, 2.011611], [2.245818, 3.09024, 9.976305], [2.237352, 3.083338, 17.947985], [1.143193, 1.709193, 4.446077], [1.146812, 1.710034, 12.419988], [1.154687, 1.704577, 20.431307], [4.002233, 1.14116, 3.53408], [4.004312, 1.147466, 11.523144], [3.985143, 1.130852, 19.545572], [1.706968, 4.570494, 4.436936], [1.710688, 4.567534, 12.419988], [1.719991, 4.57927, 20.352469], [4.577369, 4.002254, 3.548819], [4.568188, 4.004966, 11.523144], [4.543682, 4.027602, 19.452862], [5.099138, 5.485256, 5.988235], [5.103318, 5.48226, 13.966827], [3.46868, 2.622284, 5.989352], [3.469182, 2.62476, 13.966827], [3.450682, 2.721005, 21.937502], [-0.029981, -0.049835, 0.052132], [0.0, 0.0, 7.981044], [0.000524, 0.003836, 15.958039], [2.8575, 2.8575, 7.981044], [2.858274, 2.857516, 15.957835], [-0.006855, 0.001988, 4.003364], [0.0, 0.0, 11.971566], [-0.004871, -0.007684, 19.944012], [2.854419, 2.855585, 3.978135], [2.8575, 2.8575, 11.971566], [2.861871, 2.861451, 19.945682], [2.900669, 5.436697, 1.983594], [2.918413, 5.454625, 9.976305], [2.915564, 5.44754, 17.95036], [5.672496, 2.601356, 2.015804], [5.654087, 2.597125, 9.976305], [5.659093, 2.606489, 17.938472], [2.790609, 0.264374, 5.982879], [2.796587, 0.260375, 13.966827], [0.057379, 3.116701, 5.985417], [0.060913, 3.117875, 13.966827], [0.060625, 3.103638, 22.102487], [1.194185, 1.664045, 23.518152], [1.134946, 1.727831, 31.567227], [1.135339, 1.7288, 39.666412], [3.954669, 1.078531, 24.295543], [3.952034, 1.107837, 32.41548], [3.95719, 1.109714, 40.511851], [3.967067, 1.082265, 0.369793], [1.727896, 4.559925, 23.611353], [1.762966, 4.607163, 31.71831], [1.765877, 4.608494, 39.817085], [4.598465, 3.962659, 24.448034], [4.580054, 3.987169, 32.566563], [4.58202, 3.987741, 40.662336], [4.595382, 3.974491, 0.446811], [0.54189, 0.144576, 26.010547], [0.543138, 0.193745, 34.0907], [0.544895, 0.196268, 42.185114], [2.227932, 3.017343, 26.003544], [2.218778, 3.004844, 34.0907], [2.221522, 3.00022, 42.187388], [1.141898, 1.718057, 28.527194], [1.134946, 1.727831, 36.614172], [1.14616, 1.716014, 44.713381], [3.940999, 1.092779, 27.681939], [3.952034, 1.107837, 35.765919], [3.96178, 1.108678, 43.855119], [1.758439, 4.59528, 28.382882], [1.762966, 4.607163, 36.463089], [1.77089, 4.610642, 44.54776], [4.582084, 3.980733, 27.516148], [4.580054, 3.987169, 35.614837], [4.581982, 3.989716, 43.710505], [5.178609, 5.458514, 21.944404], [5.171164, 5.514993, 30.047573], [5.171862, 5.521255, 38.138309], [5.181035, 5.571194, 46.241309], [3.500001, 2.711208, 30.046409], [3.496222, 2.710156, 38.138309], [3.499021, 2.684435, 46.23922], [0.023751, 0.020768, 23.995893], [0.0, 0.0, 32.066895], [0.00128, -0.000923, 40.158864], [2.838543, 2.840643, 23.966841], [2.8575, 2.8575, 32.066895], [2.859014, 2.857275, 40.163089], [2.877098, 2.854666, 0.07092], [0.001316, 0.00342, 28.024612], [0.0, 0.0, 36.114504], [0.005524, -0.009801, 44.196957], [2.859381, 2.851305, 28.025426], [2.8575, 2.8575, 36.114504], [2.867676, 2.859717, 44.216805], [2.892166, 5.4808, 26.004617], [2.888488, 5.485528, 34.0907], [2.891939, 5.484162, 42.185176], [5.662198, 2.711119, 25.979888], [5.653364, 2.673744, 34.0907], [5.656803, 2.668914, 42.180319], [2.816655, 0.236837, 22.063514], [2.827447, 0.228589, 30.044354], [2.826512, 0.229472, 38.138309], [2.817094, 0.239297, 46.225426], [0.067676, 3.044589, 30.041021], [0.061636, 3.041256, 38.138309], [0.0654, 2.994326, 46.239368]]}}, "run_times": ["r²SCAN relaxation of a strained layer in the DFT code, 4 runs (20 atoms): 29 to 82 s each on 16 vCPUs (AMD EPYC, Intel Xeon).", "r²SCAN bands and permittivity of a strained layer in the DFT code, 2 runs (20 atoms): 70 to 99 s each on 16 vCPUs (AMD EPYC, Intel Xeon).", "r²SCAN, HSE06, dielectric-dependent hybrid and spin–orbit levels of a strained layer in the DFT code, 2 runs (20 atoms): 148 to 298 s each on 16 vCPUs (AMD EPYC, Intel Xeon).", "r²SCAN relaxation of the superlattice (120 atoms): 345 s on 16 vCPUs (Intel Xeon)."]}